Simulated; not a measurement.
{"formula": "In4Se3S", "space_group": "P6_3mc", "property": "Raman spectrum", "method": {"name": "harmonic modes at Γ, from force constants by displacements in r²SCAN+rVV10, and Born charges and Raman tensors by perturbation theory in r²SCAN, with Placzek's formula for a powder's areas at 532 nm and 300 K, off resonance", "program": "The DFT code, with our own scripts for the modes, their symmetries and their areas", "known_error": "In our tests on 40 insulators, half of 110 measured Raman lines were met within 1.4%, and nine in ten within 7%; the line of largest area was the one that is measured strongest in 8 of 10 crystals (whose spectra we took from memory), and no efficiency was set against a measured one."}, "notes": ["Strongest means of largest area. Widths aren't calculated, and a narrow line may stand taller.", "Only a few kinds of bond are examined in naming a mode's motion, so it may also stretch others.", "Polar modes are given at their transverse frequencies, with only the Raman area that is scattered within about 15 cm⁻¹ of those. Their longitudinal and oblique waves scatter at other frequencies, and are left out of the lines, the total and the shares."], "caution": "Some of these results are doubtful; see the notes after them.", "structure": {"cell": {"a": 3.981, "c": 33.458}, "sites": [["In", "2a", 0, 0, 0], ["In", "2a", 0, 0, 0.0834], ["In", "2b", "1/3", "2/3", 0.2467], ["In", "2b", "1/3", "2/3", 0.3299], ["Se", "2a", 0, 0, 0.2083], ["Se", "2a", 0, 0, 0.3684], ["Se", "2b", "1/3", "2/3", 0.9615], ["S", "2b", "1/3", "2/3", 0.1164]], "relaxed_in": "r²SCAN+rVV10", "starting_structure": "a calculated one, made by putting other elements into a structure from the Materials Project or the Crystallography Open Database and relaxing it with the learned potential PET-OMat"}, "values": {"lines_allowed_by_symmetry": 22, "strongest_line_cm-1": 125, "strongest_line_percent_of_area": 66, "strongest_line_efficiency_1e-9_per_cm_per_sr": 6700, "total_efficiency_1e-9_per_cm_per_sr": 10000, "lines": [{"frequency_cm-1": 12, "symmetry": "E2", "area_percent_of_strongest": null, "kinetic_energy_and_motion": "In 60%, Se 40%"}, {"frequency_cm-1": 13, "symmetry": "E2", "area_percent_of_strongest": null, "kinetic_energy_and_motion": "In 67%, Se 24%"}, {"frequency_cm-1": 19, "symmetry": "E1", "area_percent_of_strongest": null, "kinetic_energy_and_motion": "In 64%, Se 31%"}, {"frequency_cm-1": 34, "symmetry": "A1", "area_percent_of_strongest": null, "kinetic_energy_and_motion": "In 66%, Se 30%"}, {"frequency_cm-1": 38, "symmetry": "E1", "area_percent_of_strongest": null, "kinetic_energy_and_motion": "In 63%, Se 36%"}, {"frequency_cm-1": 39, "symmetry": "E2", "area_percent_of_strongest": null, "kinetic_energy_and_motion": "In 62%, Se 38%"}, {"frequency_cm-1": 43, "symmetry": "E2", "area_percent_of_strongest": null, "kinetic_energy_and_motion": "In 73%, Se 16%"}, {"frequency_cm-1": 43, "symmetry": "E1", "area_percent_of_strongest": null, "kinetic_energy_and_motion": "In 72%, Se 18%"}, {"frequency_cm-1": 111, "symmetry": "A1", "area_percent_of_strongest": 32, "kinetic_energy_and_motion": "Se 66%, In 32%"}, {"frequency_cm-1": 125, "symmetry": "A1", "area_percent_of_strongest": 100, "kinetic_energy_and_motion": "In 47%, Se 38%"}, {"frequency_cm-1": 175, "symmetry": "E1", "area_percent_of_strongest": 1, "kinetic_energy_and_motion": "Se 62%, In 38%; stretches In–Se"}, {"frequency_cm-1": 175, "symmetry": "E2", "area_percent_of_strongest": "<1", "kinetic_energy_and_motion": "Se 62%, In 38%; stretches In–Se"}, {"frequency_cm-1": 177, "symmetry": "E2", "area_percent_of_strongest": "<1", "kinetic_energy_and_motion": "Se 61%, In 39%; stretches In–Se"}, {"frequency_cm-1": 177, "symmetry": "E1", "area_percent_of_strongest": 2, "kinetic_energy_and_motion": "Se 61%, In 39%; stretches In–Se"}, {"frequency_cm-1": 179, "symmetry": "E1", "area_percent_of_strongest": "<1", "kinetic_energy_and_motion": "Se 60%, In 40%; stretches In–Se"}, {"frequency_cm-1": 179, "symmetry": "E2", "area_percent_of_strongest": "<1", "kinetic_energy_and_motion": "Se 60%, In 40%; stretches In–Se"}, {"frequency_cm-1": 199, "symmetry": "A1", "area_percent_of_strongest": "<1", "kinetic_energy_and_motion": "Se 58%, In 40%; stretches In–Se"}, {"frequency_cm-1": 217, "symmetry": "A1", "area_percent_of_strongest": 2, "kinetic_energy_and_motion": "In 51%, Se 42%; stretches In–Se"}, {"frequency_cm-1": 232, "symmetry": "A1", "area_percent_of_strongest": 5, "kinetic_energy_and_motion": "In 68%, Se 32%; stretches In–Se"}, {"frequency_cm-1": 245, "symmetry": "E1", "area_percent_of_strongest": 3, "kinetic_energy_and_motion": "S 80%, In 20%; stretches In–S"}, {"frequency_cm-1": 245, "symmetry": "E2", "area_percent_of_strongest": "<1", "kinetic_energy_and_motion": "S 80%, In 20%; stretches In–S"}, {"frequency_cm-1": 267, "symmetry": "A1", "area_percent_of_strongest": 5, "kinetic_energy_and_motion": "S 67%, In 32%; stretches In–S"}], "optical_modes_by_where_symmetry_allows_them": {"Raman": "8E2", "Raman and infrared": "7A1 + 7E1", "neither Raman nor infrared": "8B1"}, "mean_electronic_permittivity": 6.93}, "ground_state": {"method": "r²SCAN+rVV10", "program": "dft", "energy_above_hull_meV_per_atom": 8, "magnetic_order": "none"}, "notes_on_the_results": {"notes": ["Its lines under 50 cm⁻¹ aren't counted among the strongest, in the shares or in the efficiencies. They lie close to the laser's own line, and their areas go nearly as the inverse square of an unsure frequency. As calculated, and in percent of the strongest line above 50 cm⁻¹, those areas are under 1 at 12, 9 at 13, 2 at 19, under 1 at 34, 8 at 38, 1 at 39, under 1 at 43 and 34 at 43 cm⁻¹.", "In the vibration at 125 cm⁻¹, with the largest move of an atom taken as 0.1 Å, the first-order changes of length include 0.00 to +0.03 Å for In–Se (2.63 to 2.64 Å long) and +0.03 to +0.12 Å for In–In (2.78 to 2.79 Å long).", "For the three strongest lines above 50 cm⁻¹, the sites with at least 15% of the kinetic energy are: In2 (36%) and Se3 (34%) in the A1 line at 125 cm⁻¹; Se2 (32%) and Se1 (32%) in the A1 line at 111 cm⁻¹; S (67%) and In2 (28%) in the A1 line at 267 cm⁻¹. An element's sites are numbered in the structure's order.", "With a least direct gap of only 0.90 eV in r²SCAN+rVV10, the Raman strengths are rough, and in our test a gap of 1.2 eV gave ZnO the wrong strongest line. They grow fast as a gap narrows, so any error in the gap shows in them, and a laser of 2.33 eV that is near the real gap, or above it, gives other strengths, by resonance.", "The lowest frequency is too near zero to tell whether the crystal would distort, since for such a vibration a real one under 20 cm⁻¹ can't be told from an imaginary one.", "In its harmonic spectrum, by frozen waves, a mode at Γ or on the zone's boundary is too soft, beside the calculation's noise, to be sure of its frequency or that it's real.", "The remaining notes are on the crystal's structure and ground state.", "At its size, the gap in r²SCAN+rVV10 is typically 20 to 40% too narrow, by our tests, and can be under half the real one."]}, "run_times": {"this_property": ["r²SCAN+rVV10 finite-difference Γ-point phonons with their ground state (16 atoms, 64 k-points): 9.3 min on 4 vCPUs (Intel Xeon 6975P-C).", "r²SCAN DFPT permittivity and Born charges with their ground state (16 atoms, 64 k-points, further k-points of its own for the field's response): 2.7 min on 4 vCPUs (AMD EPYC 9R05).", "r²SCAN DFPT Raman tensors and χ⁽²⁾ with their ground state (16 atoms, 36 k-points, 242-point k-mesh for the density and further k-points of its own for the field's response): 18 min on 16 vCPUs (AMD EPYC).", "Together these used 5.5 vCPU-hours."]}}